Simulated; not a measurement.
{"formula": "Mg8RuAu2", "space_group": "Immm", "property": "Bader charges", "method": {"name": "r²SCAN, with Bader's analysis of the density", "program": "our DFT code", "known_error": "In our tests on over 100 crystals, our DFT code's and VASP's mean charges of an element differed by 0.01 e in the median, and by about 0.3 e at most, in perchlorates, where our DFT code's match a calculation with all the electrons."}, "notes": ["Sites are numbered by element in the order of the structure's list, and are given only where an element's atoms differ by 0.05 e or more.", "A Bader charge is not an oxidation state: in a salt it's usually smaller, and in an alloy it also counts how the atoms share the space.", "Our own script averages the atoms' charges, and gives any maximum of the density on a bond between two like atoms of a non-metal or metalloid to those atoms.", "Electrons between the atoms, as in an electride, count as an atom's unless the density has a maximum there.", "The values leave out spin–orbit coupling."], "values": {"mean_charges_e": {"Mg": 1.47, "Ru": -4.96, "Au": -3.4}, "charges_of_unlike_sites_e": {"Mg1": 1.43, "Mg2": 1.48, "Mg3": 1.49}, "mean_basin_volumes_Å3": {"Mg": 7.1, "Ru": 56.1, "Au": 46.4}}, "structure": {"cell": {"a": 4.474, "b": 7.554, "c": 12.155}, "sites": [["Mg", "4g", 0, 0.3041, 0], ["Mg", "4i", 0, 0, 0.138], ["Mg", "8l", 0, 0.2218, 0.3475], ["Ru", "2b", 0, 0.5, 0.5], ["Au", "4j", 0.5, 0, 0.3024]], "relaxed_in": "r²SCAN", "starting_structure": "a calculated one from the Alexandria database"}, "ground_state": {"method": "r²SCAN", "program": "our DFT code", "energy_above_hull_meV_per_atom": 58, "magnetic_order": "none"}, "run_times": {"this_property": ["Our DFT code, r²SCAN single point with Bader charges (11 atoms, 480 k-points): 14 s on 16 vCPUs (AMD EPYC)."]}}